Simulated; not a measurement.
{"formula": "CuMoO4", "space_group": "P2/c", "property": "electric field gradients and quadrupole couplings", "method": {"name": "r²SCAN+U (U = 3 eV on Cu and 2.7 eV on Mo)", "program": "dft", "known_error": "In our tests on 74 crystals, none a known magnet or with a U, 83 quadrupole couplings lay typically 10% from the measured ones, but small ones can be far off, and in four salts with nearly degenerate d orbitals Fe's Mössbauer splittings were mostly 1.6 to 3 times too large."}, "notes": ["The gradients are for atoms at rest. Vzz is the tensor's principal value of largest size. A coupling is the size of eQVzz/h, for the isotope's tabulated quadrupole moment Q (Stone, IAEA, INDC(NDS)-0833, 2021). A site's number counts its element's sites in the structure's order.", "The gradients are those of the magnetic state, whose order, uneven filling of the orbitals or slight distortion can give a site a gradient or an asymmetry that the structure's symmetry forbids. Where it makes a site's atoms differ, the largest is given. An NQR line leaves out the hyperfine field of that order, which would split it.", "The remaining notes are on the crystal's structure and ground state.", "In our tests on ten oxides and oxychlorides of divalent Cu, the gap in r²SCAN with a U missed measured ones by 0.4 eV on average, and was from 1.0 too narrow to 0.4 too wide.", "r²SCAN+U can choose the wrong magnetic order, or give one to a crystal that really has none."], "caution": "Some of these results are doubtful; see the notes after them.", "structure": {"cell": {"a": 4.651, "b": 5.832, "c": 4.818, "beta": 92.09}, "sites": [["Cu", "2e", 0, 0.1748, 0.25], ["Mo", "2f", 0.5, 0.6829, 0.25], ["O", "4g", 0.2408, 0.1335, 0.5783], ["O", "4g", 0.2836, 0.3947, 0.0566]], "relaxed_in": "r²SCAN+U (U = 3 eV on Cu and 2.7 eV on Mo)", "starting_structure": "a calculated one from the Open Quantum Materials Database"}, "values": {"sites": {"Cu": {"Vzz_1e21_V_per_m2": 23.0, "asymmetry": 0.13, "Vzz_axis": "towards a neighbouring O", "isotope": "63Cu", "quadrupole_coupling_size_MHz": 122, "highest_NQR_line_MHz": 61.3}, "Mo": {"Vzz_1e21_V_per_m2": 12.6, "asymmetry": 0.71, "isotope": "95Mo", "quadrupole_coupling_size_MHz": 6.68, "highest_NQR_line_MHz": 1.85}, "O1": {"Vzz_1e21_V_per_m2": -3.28, "asymmetry": 0.51, "isotope": "17O", "quadrupole_coupling_size_MHz": 2.03, "highest_NQR_line_MHz": 0.582}, "O2": {"Vzz_1e21_V_per_m2": -4.89, "asymmetry": 0.8, "isotope": "17O", "quadrupole_coupling_size_MHz": 3.03, "highest_NQR_line_MHz": 0.827}}}, "ground_state": {"method": "r²SCAN+U", "program": "dft", "energy_above_hull_meV_per_atom": 17, "magnetic_order": "antiferromagnetic"}, "notes_on_the_results": {"notes": ["By Löwdin's projections, Cu's d orbitals hold 9.20 electrons, and dxy + dx²−y² − (dxz + dyz)/2 − dz² is +0.71, with z along the axis of Vzz. These counts move charge from anions to cations, so they compare only between sites with like neighbours, and to about 0.03 electron. A positive imbalance makes Vzz more positive, but uneven p orbitals, which aren't counted, often outweigh it.", "Where the asymmetry is near 1, Vzz's sign and axis say little.", "The remaining notes are on the crystal's structure and ground state.", "The crystal lies 17 meV per atom above another structure of this formula, a measured one (COD 1535336) in space group P-1.", "The electrons with a U may settle in several states, and this is the lowest that a search found in this cell."]}, "run_times": {"this_property": ["r²SCAN+U single point with electric field gradients (24 atoms, 150 k-points, spin-polarised): 25 s on 16 vCPUs (AMD EPYC).", "r²SCAN+U single point (24 atoms, 150 k-points, spin-polarised): 36 s on 16 vCPUs (AMD EPYC).", "Together these used 16 vCPU-minutes."]}}